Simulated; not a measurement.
{"formula": "La2MgPt4Si3", "space_group": "P-4m2", "property": "surface energy and work function", "of": {"face": "(1 0 0)", "terminations": ["LaMgPt2Si, with LaPt2Si2 at 2.15 Å beneath it as cut", "LaPt2Si2, with LaMgPt2Si at 2.15 Å beneath it as cut"]}, "method": {"name": "r²SCAN on a slab", "program": "dft", "known_error": "In our r²SCAN tests, work functions were 0.2 eV too low on average and up to 0.7 (37 faces of 16 crystals), and five elements' mean surface energies within 21% of measurement; compounds' are untested."}, "notes": ["The surface stress is rough: in our test on one face of a metal, it went from 0.8 to 1.9 N/m with the mesh and the thickness.", "The cut breaks 13.7 La–Pt (3.26 to 3.31 Å), 11.4 La–Si (3.29 to 3.35 Å), 6.9 Pt–Si (2.49 to 2.57 Å), 4.6 Mg–Si (3.04 Å), 4.6 Pt–Pt (3.04 Å), 2.3 La–Mg (3.35 Å) and 2.3 Mg–Pt (2.57 Å) bonds per nm², for the two new faces together.", "The slab's two sides differ, so its energy and stress are their means, and any pair of numbers is in the order of the terminations.", "The slab is bare and stoichiometric. A learned potential (PET-OMat) chose its cut and starting positions, from which r²SCAN relaxed it, with its middle held. A reconstruction may have been missed, and no other thickness was tried.", "The values leave out spin–orbit coupling."], "structure": {"cell": {"a": 4.303, "c": 10.158}, "sites": [["La", "2g", 0, 0.5, 0.2522], ["Mg", "1a", 0, 0, 0], ["Pt", "1c", 0.5, 0.5, 0.5], ["Pt", "1d", 0, 0, 0.5], ["Pt", "2g", 0, 0.5, 0.8625], ["Si", "1b", 0.5, 0.5, 0], ["Si", "2g", 0, 0.5, 0.6242]], "relaxed_in": "r²SCAN", "starting_structure": "a calculated one from the Alexandria database", "slab": {"atoms": 30, "thickness_A": 12.9, "surface_cell": {"a": 4.3, "b": 10.16, "gamma": 90.0}}}, "values": {"mean_surface_energy_J_per_m2": 1.24, "work_function_eV": [3.84, 3.91], "mean_tensile_surface_stress_averaged_over_directions_N_per_m": 1.8, "outer_atoms_move_out_from_slab_middle_A": [{"La": -0.15, "Mg": 0.33, "Pt": -0.27, "Si": 0.04}, {"La": -0.02, "Pt": {"least": -0.28, "greatest": 0.08}, "Si": -0.04}]}, "ground_state": {"method": "r²SCAN", "program": "dft", "energy_above_hull_meV_per_atom": 14, "magnetic_order": "none"}, "run_times": {"this_property": ["The learned potential PET-OMat, first guess at the structure, which DFT may not use (10 atoms): 7 s on 4 vCPUs (AMD EPYC).", "The learned potential PET-OMat, screening and relaxations of candidate slabs, 3 runs (at most 112 atoms): from 27 s (1 face) to 4.8 min (13 faces) on 16 vCPUs, summing to 6.4 min.", "r²SCAN relaxation in a fixed cell, 4 runs (cell with vacuum): from 20 s (20 atoms, 81 k-points, 4 steps) to 2.9 min (30 atoms, 36 k-points, 6 steps) on 16 vCPUs, summing to 6.4 min.", "r²SCAN single point, 8 runs: from 12 s (10 atoms, 1,183 k-points) to 68 s (40 atoms, 45 k-points, cell with vacuum) on 16 vCPUs (AMD EPYC), summing to 6.0 min.", "Together these used 5.0 vCPU-hours.", "These runs were for 4 cuts of its faces together."]}}